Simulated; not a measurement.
{"material": "amorphous SiO₂/largely crystalline HfO₂ with an oxide layer of 75% Pr and 25% Ba", "family": "dipole layers between amorphous silica and largely crystalline hafnia", "design": {"dopant": "Ba", "codopant": "Pr", "share": 75}, "added_cations_1e14_per_cm2": {"Ba": 1.81, "Pr": 5.44}, "method": "Learned potentials made this structure. NEP89 quenched the two films, and PET-MAD relaxed them, and then, with every mass set to 25 u, melted the middle of the stack at 5000 K, held it at 3200 K for 4.5 ps, cooled it to 1400 K in 9 ps and then to 100 K, and relaxed it. r²SCAN in our DFT code at 500 eV (PAW, Γ point, dipole correction) then relaxed it for up to 12 steps, towards 0.12 eV/Å. Atoms tagged 0 stayed where the potentials put them, and those tagged 2 moved as one body. The undoped stacks' and crystalline oxides' values were calculated beforehand in our DFT code, with the same PAW files. A threshold shift is the vacuum step of a blank, which is the same stack with a layer of HfO₂, less this stack's. The learned potential is poor for open 4f shells, so it melted La in place of Pr, and only the DFT relaxation tells the two apart. There Pr is trivalent, with its 4f electrons held in the core, so their levels are left out of the gap.", "check_against_measurements": "This method missed its check: for six elements, differences between mean shifts were 0.32 V off, where 0.25 was allowed and predicting no change gives 0.44. That supports a large change's direction, and not its size. The other quantities are unchecked. No measured shift was compared for Ba. No measured shift was compared for Pr.", "limits": "There is no silicon channel, gate metal or fixed charge, and the layer was put at the interface by hand. The potentials have no explicit long-range electrostatics. PET-MAD's energies favour large dipoles more than r²SCAN's do, so it probably exaggerates differences between layers. The slab's free faces can set its gap. The melt's height is fixed by an assumed volume for each oxide, which the added thickness mostly repeats.", "note": "This is one small glass. Its step scatters from glass to glass by 0.6 to 1.2 V, depending on the layer, so only the mean of many is a prediction. A state's shares are as our DFT code divides it among the atoms, and another division would give other shares.", "caution": "Some of these results are doubtful; see the notes after them.", "zero_of_the_shifts": "The blank only adds HfO₂ to HfO₂, which should shift nothing, yet its vacuum step lies 0.26 ± 0.05 V from that of the stack with no layer, for an unknown cause. So the zero of these shifts is unsure by about that much, and those from the blank were mostly more negative than the measured ones.", "threshold_shift_of_all_cells_V": {"mean": -0.905, "standard_error": 0.081, "cells": 128, "mean_from_the_stack_with_no_layer": -0.641}, "r2SCAN": {"vacuum_step_hafnia_less_silica_eV": -0.718, "slab_gap_eV": 4.237, "highest_filled_state_shares": {"O": 0.93, "Si": 0.04, "Hf": 0.0, "Pr": 0.0, "Ba": 0.03}, "lowest_empty_state_shares": {"O": 0.63, "Si": 0.1, "Hf": 0.02, "Pr": 0.16, "Ba": 0.09}, "threshold_shift_V": -0.079, "largest_force_left_eV_per_angstrom": 0.541, "dopants": {"Ba": {"effective_coordination_number": 4.91, "oxygen_bond_angstrom": 2.677, "share_of_its_oxygens_on_Si": 0.73, "share_of_its_oxygens_on_Hf": 0.55}, "Pr": {"effective_coordination_number": 5.33, "oxygen_bond_angstrom": 2.381, "share_of_its_oxygens_on_Si": 0.46, "share_of_its_oxygens_on_Hf": 0.62}}, "Si_O_Si_bridges": 40, "oxygens_on_one_Si": 16, "O_O_bonds": 0}, "structure_from_the_learned_potentials": {"cell_angstrom": [10.5, 10.5, 30.0], "elements": "O Si O O Si O O O Si O O O Si Si O O Si O O Si Si Si O O O O O O O Si Si O O Si O Si Si O Si O O O O O O O Si O O Si O Si O Si O Si O O O Si O O O Si O O Si Si O O O O O O Hf O O Hf O Hf O Hf O O Hf O O O O O O Hf O O Hf Hf O O Hf O Hf O O O O O O Hf Hf Hf O Hf O Hf Hf O Hf O O O O Hf O O O Hf Hf O O Hf O O O Hf O O Hf O O O Hf O O O O O O Pr Pr O Pr O O Ba Pr Pr O O Pr O O O Ba", "tags": "1110100111100111100000000110110111001101000010001111101001101001000010112221222212112121221121211111221121111122211211221122122112221211122212211111111111111111111", "positions_angstrom": [[2.314, 2.633, 18.092], [8.647, 8.908, 14.115], [6.014, 6.202, 9.427], [5.727, 4.44, 7.562], [2.685, 8.03, 11.201], [9.86, 3.636, 6.163], [4.069, 10.345, 7.901], [4.923, 9.07, 12.991], [8.965, 3.916, 13.383], [6.868, 3.751, 9.888], [0.619, 3.936, 16.456], [3.89, 1.062, 5.559], [5.192, 7.603, 6.347], [6.868, 0.086, 9.748], [1.022, 4.653, 10.187], [3.312, 5.63, 9.285], [1.679, 5.866, 9.414], [2.062, 2.992, 5.912], [9.553, 6.292, 6.321], [6.739, 4.906, 8.72], [4.602, 10.347, 6.356], [10.162, 10.208, 6.789], [0.714, 2.523, 8.099], [4.682, 3.587, 5.475], [3.867, 2.398, 7.817], [3.334, 8.951, 15.071], [8.489, 5.476, 13.702], [0.279, 1.008, 5.991], [9.215, 2.678, 9.472], [6.274, 9.785, 12.475], [3.622, 2.554, 6.198], [1.524, 7.123, 10.523], [2.364, 1.248, 12.509], [4.008, 8.048, 13.869], [6.201, 0.14, 6.524], [4.479, 6.776, 9.19], [1.296, 2.516, 16.832], [0.709, 1.277, 10.486], [4.22, 1.172, 8.843], [3.284, 1.234, 10.13], [7.399, 4.626, 5.587], [4.439, 8.884, 5.649], [8.222, 4.952, 8.034], [5.248, 6.187, 5.552], [5.782, 1.154, 9.203], [1.017, 6.368, 8.028], [5.783, 4.693, 5.97], [9.318, 7.638, 8.656], [7.331, 5.343, 16.044], [8.369, 6.241, 15.201], [2.111, 9.526, 11.038], [2.101, 0.616, 11.066], [0.077, 4.039, 13.311], [8.778, 4.847, 6.487], [6.289, 0.773, 13.083], [7.301, 9.563, 7.026], [8.658, 9.953, 6.248], [8.392, 3.41, 11.934], [7.883, 7.772, 15.033], [10.303, 7.266, 7.412], [7.775, 1.125, 10.623], [10.142, 0.188, 8.343], [4.367, 7.405, 7.717], [7.995, 2.754, 10.517], [7.586, 9.566, 8.629], [0.325, 8.695, 6.758], [10.347, 1.604, 9.11], [0.586, 2.57, 6.483], [9.804, 6.224, 15.977], [6.732, 8.081, 6.624], [6.201, 9.621, 10.848], [4.07, 7.823, 10.37], [8.757, 9.346, 22.511], [5.257, 6.623, 22.71], [1.758, 8.098, 24.096], [8.875, 4.988, 18.687], [3.499, 1.702, 24.52], [0.004, 0.261, 22.99], [5.25, 4.094, 22.513], [0.004, 5.51, 22.997], [8.43, 2.331, 19.377], [5.259, 8.097, 24.1], [3.678, 7.912, 20.198], [8.437, 2.89, 14.521], [7.005, 0.259, 22.997], [4.83, 4.941, 18.522], [7.003, 1.699, 24.525], [6.999, 0.045, 20.825], [0.007, 9.393, 24.463], [1.755, 6.623, 22.708], [1.796, 1.736, 15.512], [10.298, 1.132, 19.312], [1.754, 1.374, 22.704], [8.786, 10.201, 18.815], [8.751, 2.846, 24.101], [1.85, 9.038, 20.208], [6.968, 4.728, 20.8], [2.903, 5.9, 16.599], [7.095, 1.266, 14.975], [8.655, 10.353, 14.844], [1.752, 2.845, 24.097], [7.01, 9.393, 24.473], [5.837, 10.276, 15.549], [0.212, 2.807, 20.281], [3.507, 6.953, 24.52], [10.361, 10.498, 20.953], [5.556, 2.664, 15.145], [5.102, 4.019, 20.263], [8.703, 9.052, 20.498], [3.555, 1.222, 19.036], [0.004, 1.698, 24.521], [3.505, 5.51, 22.995], [8.756, 6.624, 22.709], [4.635, 9.34, 16.736], [1.816, 4.058, 20.404], [8.754, 1.376, 22.708], [3.464, 6.489, 18.572], [1.63, 0.199, 19.09], [3.509, 9.396, 24.471], [0.008, 6.951, 24.524], [3.513, 0.403, 17.128], [7.021, 0.955, 18.833], [5.262, 9.344, 22.515], [5.255, 1.372, 22.711], [7.058, 7.952, 20.292], [8.758, 8.097, 24.098], [7.004, 5.509, 22.998], [3.363, 2.749, 20.443], [3.608, 10.441, 20.729], [3.504, 0.26, 22.994], [6.995, 4.142, 24.474], [1.761, 9.344, 22.51], [1.768, 5.323, 18.903], [5.251, 2.847, 24.099], [5.48, 2.218, 19.21], [10.47, 1.63, 17.322], [5.367, 8.996, 20.438], [8.746, 4.096, 22.516], [7.009, 6.949, 24.525], [1.752, 4.094, 22.514], [8.872, 4.062, 20.42], [10.497, 4.141, 24.47], [3.5, 4.144, 24.471], [4.828, 7.55, 17.529], [7.437, 1.57, 16.969], [5.443, 10.058, 18.664], [4.727, 6.75, 14.395], [3.817, 1.433, 14.519], [8.75, 3.561, 16.921], [10.443, 8.074, 20.211], [1.873, 3.558, 12.019], [3.548, 5.291, 20.854], [2.974, 4.031, 13.919], [0.777, 9.857, 15.87], [1.468, 5.54, 14.953], [10.491, 6.568, 18.427], [2.815, 7.619, 12.771], [7.667, 8.978, 12.772], [4.986, 5.028, 15.89], [10.115, 8.426, 13.718], [10.483, 5.271, 20.903], [1.898, 8.05, 18.396], [9.237, 7.402, 11.001]]}, "structure_after_r2SCAN": {"cell_angstrom": [10.5, 10.5, 30.0], "elements": "O Si O O Si O O O Si O O O Si Si O O Si O O Si Si Si O O O O O O O Si Si O O Si O Si Si O Si O O O O O O O Si O O Si O Si O Si O Si O O O Si O O O Si O O Si Si O O O O O O Hf O O Hf O Hf O Hf O O Hf O O O O O O Hf O O Hf Hf O O Hf O Hf O O O O O O Hf Hf Hf O Hf O Hf Hf O Hf O O O O Hf O O O Hf Hf O O Hf O O O Hf O O Hf O O O Hf O O O O O O Pr Pr O Pr O O Ba Pr Pr O O Pr O O O Ba", "tags": "1110100111100111100000000110110111001101000010001111101001101001000010112221222212112121221121211111221121111122211211221122122112221211122212211111111111111111111", "positions_angstrom": [[2.119, 2.582, 17.778], [8.443, 8.759, 14.274], [6.017, 6.202, 9.428], [5.727, 4.44, 7.562], [2.673, 8.045, 11.167], [9.86, 3.636, 6.163], [4.069, 10.345, 7.901], [4.885, 8.872, 12.923], [8.661, 4.0, 13.351], [6.834, 3.727, 9.852], [0.39, 3.98, 16.269], [3.89, 1.062, 5.559], [5.192, 7.603, 6.347], [6.868, 0.047, 9.769], [1.046, 4.707, 10.288], [3.299, 5.654, 9.286], [1.67, 5.893, 9.44], [2.062, 2.992, 5.912], [9.553, 6.292, 6.321], [6.739, 4.906, 8.72], [4.602, 10.347, 6.356], [10.162, 10.208, 6.789], [0.714, 2.523, 8.099], [4.682, 3.587, 5.475], [3.867, 2.398, 7.817], [3.118, 8.907, 14.897], [7.937, 5.472, 13.637], [0.279, 1.008, 5.991], [9.167, 2.638, 9.421], [6.238, 9.608, 12.45], [3.622, 2.554, 6.198], [1.477, 7.236, 10.433], [2.368, 1.366, 12.482], [3.905, 7.937, 13.83], [6.201, 0.14, 6.524], [4.479, 6.776, 9.19], [1.031, 2.534, 16.578], [0.672, 1.259, 10.496], [4.22, 1.172, 8.843], [3.258, 1.218, 10.097], [7.399, 4.626, 5.587], [4.439, 8.884, 5.649], [8.222, 4.952, 8.034], [5.248, 6.187, 5.552], [5.769, 1.118, 9.245], [1.017, 6.368, 8.028], [5.783, 4.693, 5.97], [9.318, 7.638, 8.656], [6.742, 5.159, 15.943], [7.782, 6.118, 15.192], [2.164, 9.577, 11.169], [2.094, 0.673, 11.074], [-0.251, 4.378, 13.395], [8.778, 4.847, 6.487], [6.164, 0.59, 13.039], [7.301, 9.563, 7.026], [8.658, 9.953, 6.248], [8.358, 3.425, 11.856], [7.497, 7.717, 15.13], [10.303, 7.266, 7.412], [7.753, 1.101, 10.651], [10.142, 0.188, 8.343], [4.367, 7.405, 7.717], [7.954, 2.723, 10.476], [7.586, 9.566, 8.629], [0.325, 8.695, 6.758], [10.347, 1.604, 9.11], [0.586, 2.57, 6.483], [9.199, 5.935, 16.005], [6.732, 8.081, 6.624], [6.255, 9.501, 10.822], [4.064, 7.852, 10.34], [8.288, 9.215, 22.301], [4.788, 6.492, 22.5], [1.289, 7.967, 23.886], [8.332, 4.914, 18.549], [3.03, 1.571, 24.31], [-0.465, 0.13, 22.78], [4.781, 3.963, 22.304], [-0.465, 5.379, 22.787], [8.008, 2.234, 19.269], [4.79, 7.966, 23.891], [3.006, 7.806, 20.269], [8.168, 2.866, 14.406], [6.536, 0.128, 22.787], [4.353, 4.904, 18.314], [6.534, 1.568, 24.315], [6.555, -0.034, 20.597], [-0.462, 9.262, 24.253], [1.286, 6.492, 22.498], [1.508, 1.74, 15.253], [9.846, 1.062, 19.094], [1.285, 1.243, 22.494], [8.341, 10.149, 18.573], [8.282, 2.715, 23.891], [1.313, 9.005, 20.069], [6.501, 4.653, 20.624], [2.624, 6.227, 16.55], [6.835, 1.228, 14.898], [8.39, 10.25, 14.893], [1.283, 2.714, 23.887], [6.541, 9.262, 24.263], [5.547, 10.231, 15.612], [-0.205, 2.732, 20.032], [3.038, 6.822, 24.31], [9.94, 10.426, 20.73], [5.176, 2.5, 14.942], [4.667, 3.942, 20.043], [8.16, 9.008, 20.291], [3.181, 1.121, 18.835], [-0.465, 1.567, 24.311], [3.036, 5.379, 22.785], [8.287, 6.493, 22.499], [4.338, 9.124, 16.677], [1.394, 3.927, 20.217], [8.285, 1.245, 22.498], [2.968, 6.423, 18.567], [1.182, 0.164, 18.85], [3.04, 9.264, 24.262], [-0.461, 6.82, 24.314], [3.054, 0.094, 16.902], [6.6, 0.93, 18.647], [4.793, 9.213, 22.305], [4.786, 1.241, 22.501], [6.576, 7.865, 20.151], [8.289, 7.966, 23.888], [6.535, 5.378, 22.788], [2.931, 2.633, 20.241], [3.146, 10.351, 20.496], [3.035, 0.129, 22.784], [6.526, 4.011, 24.265], [1.292, 9.214, 22.3], [1.316, 5.191, 18.711], [4.782, 2.716, 23.89], [5.064, 2.212, 18.987], [10.183, 1.7, 17.142], [4.798, 8.81, 20.083], [8.277, 3.965, 22.307], [6.54, 6.818, 24.316], [1.283, 3.963, 22.304], [8.403, 3.966, 20.241], [10.028, 4.01, 24.261], [3.031, 4.013, 24.262], [4.531, 7.784, 18.196], [7.118, 1.657, 16.842], [4.955, 10.179, 18.486], [4.621, 6.806, 14.639], [3.571, 1.008, 14.537], [8.519, 3.57, 16.75], [9.907, 8.015, 20.077], [1.59, 3.628, 12.298], [3.097, 5.194, 20.625], [2.617, 4.557, 14.004], [0.602, 9.772, 16.124], [0.992, 5.892, 14.98], [9.997, 6.448, 18.443], [2.774, 7.49, 12.693], [7.635, 8.808, 12.805], [4.428, 4.791, 15.764], [9.932, 8.158, 14.098], [10.023, 5.181, 20.682], [1.379, 7.998, 18.267], [9.14, 7.296, 10.973]]}, "notes_on_the_results": {"known_limit": "Where our DFT code holds a lanthanide's 4f shell in the core, it uses pslibrary's PAW files with an added f projector. That projector was set by agreement with VASP, so a repeat in VASP isn't wholly independent. "}, "run_times": ["melt and quench of 2 cells with the learned potential PET-MAD, 64 runs (163 atoms): 4,009 to 5,451 s each on 4 vCPUs (AMD EPYC).", "r²SCAN relaxation in our DFT code, 128 runs (163 atoms): 138 to 1,197 s each on 16 vCPUs (AMD EPYC, Intel Xeon).", "HSE06 single point in our DFT code, 4 runs (163 atoms): 580 to 788 s each on 16 vCPUs (AMD EPYC)."]}